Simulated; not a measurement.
{"formula": "CaAg4Zn2", "space_group": "I4/mmm", "property": "electric field gradients and quadrupole couplings", "method": {"name": "r²SCAN", "program": "dft", "known_error": "In our tests on 74 crystals, 83 quadrupole couplings of various elements lay typically 10% from the measured ones, and within 25% four times in five, though small ones can be far off."}, "notes": ["The gradients are for atoms at rest. Vzz is the tensor's principal value of largest size. A coupling is the size of eQVzz/h, for the isotope's tabulated quadrupole moment Q (Stone, IAEA, INDC(NDS)-0833, 2021)."], "caution": "Some of these results are doubtful; see the notes after them.", "structure": {"cell": {"a": 6.98, "c": 5.271}, "sites": [["Ca", "2a", 0, 0, 0], ["Ag", "8h", 0.3026, 0.3026, 0], ["Zn", "4d", 0, 0.5, 0.25]], "relaxed_in": "r²SCAN", "starting_structure": "a calculated one from the Alexandria database"}, "values": {"sites": {"Ca": {"Vzz_1e21_V_per_m2": -0.32, "asymmetry": 0.0, "isotope": "43Ca", "quadrupole_coupling_size_MHz": 0.311, "highest_NQR_line_MHz": 0.067}, "Ag": {"Vzz_1e21_V_per_m2": 6.86, "asymmetry": 0.46}, "Zn": {"Vzz_1e21_V_per_m2": 0.16, "asymmetry": 0.0, "Vzz_axis": "along c (towards a neighbouring Zn)", "isotope": "67Zn", "quadrupole_coupling_size_MHz": 0.484, "highest_NQR_line_MHz": 0.145}}}, "ground_state": {"method": "r²SCAN", "program": "dft", "energy_above_hull_meV_per_atom": 21, "magnetic_order": "none"}, "notes_on_the_results": {"notes": ["At Zn, a coarser mesh of k-points changes the gradient by 18%.", "At Ca and Ag, a coarser mesh of k-points may change the gradient by up to a quarter, or by 0.04 × 10²¹ V/m² where it is small.", "The remaining notes are on the crystal's structure and ground state.", "The crystal's relaxation began in space group Immm with 7 atoms in the primitive cell, and ended within 0.03 Å of the higher symmetry of space group I4/mmm."]}, "run_times": {"this_property": ["r²SCAN single point with electric field gradients (7 atoms, 16×16×16 k-mesh): 14 s on 16 vCPUs (AMD EPYC).", "r²SCAN single point with electric field gradients (7 atoms, 1,536 k-points): 28 s on 4 vCPUs (AMD EPYC).", "Together these used 5.6 vCPU-minutes."]}}